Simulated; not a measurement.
{"formula": "Rb2UI4F2", "space_group": "C2/m", "property": "effective masses", "method": {"name": "r²SCAN+U without spin–orbit coupling or phonons, as the bare bands' conductivity masses, averaged over each edge's carriers at 300 K", "program": "The DFT code and BoltzTraP2 26.3.1", "known_error": "We have no test on magnets or on bands as narrow as its electrons', whose masses depend strongly on the functional and the U, and whose real carriers often hop as small polarons."}, "notes": ["A carrier's mass is the harmonic mean over directions.", "The distance to the next band is the least at one k-point, among the states within 0.1 eV of the edge.", "A density-of-states mass is that of one band with both spins which would hold as many carriers.", "The moments are held in their order, which a real crystal may have lost at 300 K. Another order, even of nearly the same energy, can halve or double a heavy mass.", "Values are capped at 50 mₑ. A heavier mass is only rough, and the interpolation's noise can make it far too light.", "These masses can depend strongly on the U, and with the same U two codes differed by a quarter in one of our tests. Real carriers in such a crystal may hop as small polarons, which are left out.", "In reality an actinide's 5f bands are much changed by spin–orbit coupling and by correlation, which are left out, so the figures for any edge that is made of them are only a rough guide.", "Coordinates of k are in the reciprocal axes of the conventional cell.", "The remaining notes are on the crystal's structure and ground state.", "The ground state's moments on uranium are the spins alone, without the orbital moments that spin–orbit coupling brings. The real moments on uranium, and their order, may be quite different, or they may vanish.", "In our tests on UO₂, CeO₂ and CeF₃, the gap in r²SCAN+U was about 1 to 3 eV too narrow (against the measured gaps in Chen and Kaltsoyannis, J. Phys. Chem. C 126, 11426, 2022; Lukens et al., Chemical Science, 2023; and Itoh et al., Journal of Luminescence, 2009).", "With spin–orbit coupling a gap in r²SCAN+U is usually too narrow, so it needn't be nearer the real one than the gap without.", "r²SCAN+U can choose the wrong magnetic order, or give one to a crystal that really has none."], "caution": "Some of these results are doubtful; see the notes after them.", "values": {"electron_mass_mₑ": "over 50", "electron_masses_by_direction_mₑ": {"along b": 50, "at 18° from a": "over 50", "at 18° from the normal to the ab plane": "over 50"}, "electron_density_of_states_mass_mₑ": 21, "effective_density_of_conduction_states_at_300_K_per_cm3": 2.5e+21, "conduction_bottom_at": "zone-boundary point k = (1, 0, 0)", "distance_to_the_next_conduction_band_of_its_spin_eV": 0.0, "distance_to_the_conduction_bottom_of_the_other_spin_eV": 0.58, "hole_mass_mₑ": 2.4, "hole_masses_by_direction_mₑ": {"along b": 1.4, "at 29° from the normal to the ab plane": 2.8, "at 3° from [10−1]": 5.8}, "hole_density_of_states_mass_mₑ": 1.4, "effective_density_of_valence_states_at_300_K_per_cm3": 4.4e+19, "valence_top_at": "zone-boundary point k = (0, 0, 0.5)", "distance_to_the_next_valence_band_of_its_spin_eV": 0.2, "distance_to_the_valence_top_of_the_other_spin_eV": 0.58}, "structure": {"cell": {"a": 12.941, "b": 8.693, "c": 6.319, "beta": 90.11}, "sites": [["Rb", "4i", 0.3536, 0, 0.744], ["U", "2a", 0, 0, 0], ["I", "8j", 0.1178, 0.2565, 0.7574], ["F", "4i", 0.1176, 0, 0.2147]], "relaxed_in": "r²SCAN+U (U = 1 eV on uranium)", "starting_structure": "a calculated one from the Alexandria database"}, "ground_state": {"method": "r²SCAN+U", "program": "dft", "energy_above_hull_meV_per_atom": 52, "magnetic_order": "ferromagnetic", "kind_of_order_is_decided_in_this_method": false}, "notes_on_the_results": {"notes": ["Electrons, whose edge lies at the zone-boundary point k = (1, 0, 0): 49.5 mₑ along b, 140 at 18° from a and 410 at 18° from the normal to the ab plane, with a harmonic mean of 100. Their density-of-states mass, that of one band with both spins which would hold as many carriers as all their valleys do, is 21.3 mₑ. At the edge's own wavevector, the next band of its spin lies 0.01 eV higher. Among the states within 0.1 eV of the edge, that vertical distance falls to zero. The other spin's edge lies about 0.58 eV higher.", "HSE06 puts the conduction bottom at zone-boundary point k = (0.5, 0.5, 0), so the electrons' masses may differ from these.", "The remaining notes are on the crystal's structure and ground state.", "The magnetic order is undecided, since the lowest states are too close to rank with confidence.", "The gap depends on the order: in r²SCAN+U and on the same k-points, another state, with opposed spins and no net moment, has a gap that is 0.09 eV wider."]}, "run_times": {"this_property": ["r²SCAN+U single point with band energies, 6 runs (9 atoms, 144 k-points, spin-polarised): from 43 s (bands at 1 k-point) to 3.5 min (bands at 320 k-points) on 16 vCPUs (Intel Xeon), summing to 11 min.", "BoltzTraP2, band interpolation and Boltzmann transport (9 atoms, 6 bands, 471 irreducible k-points): 5 s on 4 vCPUs (AMD EPYC).", "Together these used 2.9 vCPU-hours."]}}